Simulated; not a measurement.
{"material": "amorphous SiO₂/largely crystalline HfO₂ with an oxide layer of 50% Dy and 50% Po", "family": "dipole layers between amorphous silica and largely crystalline hafnia", "design": {"dopant": "Dy", "codopant": "Po", "share": 50}, "added_cations_1e14_per_cm2": {"Dy": 3.63, "Po": 3.63}, "method": "Learned potentials made this structure. NEP89 quenched the two films, and PET-MAD relaxed them, and then, with every mass set to 25 u, melted the middle of the stack at 5000 K, held it at 3200 K for 4.5 ps, cooled it to 1400 K in 9 ps and then to 100 K, and relaxed it. r²SCAN in our DFT code at 500 eV (PAW, Γ point, dipole correction) then relaxed it for up to 12 steps, towards 0.12 eV/Å. Atoms tagged 0 stayed where the potentials put them, and those tagged 2 moved as one body. The undoped stacks' and crystalline oxides' values were calculated beforehand in our DFT code, with the same PAW files. A threshold shift is the vacuum step of a blank, which is the same stack with a layer of HfO₂, less this stack's. The learned potential is poor for open 4f shells, so it melted Y in place of Dy, and only the DFT relaxation tells the two apart. There Dy is trivalent, with its 4f electrons held in the core, so their levels are left out of the gap.", "check_against_measurements": "This method missed its check: for six elements, differences between mean shifts were 0.32 V off, where 0.25 was allowed and predicting no change gives 0.44. That supports a large change's direction, and not its size. The other quantities are unchecked. Measured with Dy alone, in other stacks: about −0.25 V from a 1 nm cap, of which an unknown share reached the interface (Van Elshocht et al., Journal of Vacuum Science and Technology B 27, 209, 2009). No measured shift was compared for Po.", "limits": "There is no silicon channel, gate metal or fixed charge, and the layer was put at the interface by hand. The potentials have no explicit long-range electrostatics. PET-MAD's energies favour large dipoles more than r²SCAN's do, so it probably exaggerates differences between layers. The slab's free faces can set its gap. The melt's height is fixed by an assumed volume for each oxide, which the added thickness mostly repeats.", "note": "This is one small glass. Its step scatters from glass to glass by 0.6 to 1.2 V, depending on the layer, so only the mean of many is a prediction. A state's shares are as our DFT code divides it among the atoms, and another division would give other shares.", "caution": "Some of these results are doubtful; see the notes after them.", "zero_of_the_shifts": "The blank only adds HfO₂ to HfO₂, which should shift nothing, yet its vacuum step lies 0.26 ± 0.05 V from that of the stack with no layer, for an unknown cause. So the zero of these shifts is unsure by about that much, and those from the blank were mostly more negative than the measured ones.", "threshold_shift_of_all_cells_V": {"mean": -0.681, "standard_error": 0.073, "cells": 126, "mean_from_the_stack_with_no_layer": -0.402}, "r2SCAN": {"vacuum_step_hafnia_less_silica_eV": -1.061, "slab_gap_eV": 3.722, "highest_filled_state_shares": {"O": 0.84, "Si": 0.0, "Hf": 0.03, "Po": 0.12, "Dy": 0.0}, "lowest_empty_state_shares": {"O": 0.47, "Si": 0.0, "Hf": 0.06, "Po": 0.42, "Dy": 0.05}, "threshold_shift_V": -0.532, "largest_force_left_eV_per_angstrom": 0.173, "dopants": {"Dy": {"effective_coordination_number": 5.37, "oxygen_bond_angstrom": 2.25, "share_of_its_oxygens_on_Si": 0.3, "share_of_its_oxygens_on_Hf": 0.75}, "Po": {"effective_coordination_number": 4.08, "oxygen_bond_angstrom": 2.107, "share_of_its_oxygens_on_Si": 0.12, "share_of_its_oxygens_on_Hf": 0.82}}, "Si_O_Si_bridges": 45, "oxygens_on_one_Si": 6, "O_O_bonds": 0}, "structure_from_the_learned_potentials": {"cell_angstrom": [10.5, 10.5, 30.0], "elements": "O O O Si O O Si O O Si Si Si O O Si Si O Si O Si O Si Si Si O O Si O Si O O O Si Si O O Si O O Si O O Si O O O O O O O O O O Si O Si Si O O Si O O O O O O O O Si O O O O O O O Hf Hf Hf Hf Hf Hf O Hf O Hf O O O O Hf O Hf O O O Hf O O Hf O O O O O O Hf Hf O O O O Hf Hf O O O O O O O O O O Hf O O O O O Hf Hf Hf Hf O Hf O Hf O O O O O Hf Po Dy O O O O Po Dy O O O O Dy O O Po O Po O O O Dy", "tags": "1001000010000011101111011111001000101000010000101111001100011000011101012112222121111112122211222211221111112121212121112122212122112222121212211111111111111111111111", "positions_angstrom": [[0.918, 0.161, 13.017], [1.394, 6.51, 7.751], [8.62, 4.161, 5.493], [0.379, 6.763, 11.441], [8.257, 10.079, 9.033], [5.277, 7.773, 5.965], [3.845, 8.242, 6.533], [9.301, 0.424, 6.932], [5.404, 8.116, 10.598], [4.896, 7.31, 9.244], [1.675, 0.043, 9.119], [8.517, 4.153, 8.621], [9.757, 8.275, 7.665], [2.667, 0.768, 8.082], [8.246, 10.184, 10.637], [6.891, 2.481, 11.415], [9.745, 5.697, 11.953], [6.628, 7.547, 6.819], [4.109, 6.086, 10.036], [2.359, 0.195, 12.213], [4.061, 1.98, 10.191], [6.532, 7.878, 11.788], [4.367, 3.67, 6.536], [3.521, 9.419, 14.446], [9.762, 10.296, 11.18], [7.127, 6.325, 11.867], [8.249, 5.204, 11.513], [0.216, 8.11, 12.367], [2.022, 5.938, 6.368], [6.277, 7.185, 8.386], [7.792, 8.769, 11.23], [3.202, 4.806, 6.402], [3.911, 0.792, 7.071], [8.727, 9.536, 7.582], [6.487, 2.75, 9.859], [3.847, 7.892, 8.137], [10.194, 9.62, 12.58], [3.892, 2.138, 6.113], [4.679, 3.568, 8.125], [0.535, 7.675, 8.471], [0.061, 2.708, 6.662], [1.353, 7.008, 18.584], [7.195, 4.681, 6.164], [7.486, 8.92, 6.751], [1.434, 8.998, 8.715], [0.747, 5.16, 5.651], [6.48, 9.308, 20.918], [3.81, 9.864, 6.29], [0.032, 7.137, 9.906], [7.454, 0.935, 11.392], [3.489, 7.96, 15.073], [3.009, 1.655, 12.549], [7.202, 4.192, 7.701], [10.064, 4.243, 6.313], [9.074, 1.95, 14.566], [3.456, 5.709, 11.535], [5.148, 2.332, 9.054], [7.341, 6.294, 6.102], [0.371, 0.977, 8.918], [3.985, 2.624, 11.667], [2.156, 0.024, 10.647], [2.702, 7.331, 5.779], [9.688, 4.899, 7.764], [8.979, 2.593, 8.738], [5.714, 4.137, 5.686], [1.887, 6.226, 11.543], [3.333, 4.064, 11.554], [8.304, 5.034, 9.914], [9.943, 1.676, 7.786], [4.224, 6.083, 12.875], [5.21, 1.019, 8.067], [3.223, 9.498, 12.834], [10.03, 0.82, 24.507], [7.347, 8.886, 16.125], [10.029, 4.427, 20.826], [1.281, 3.213, 22.491], [3.034, 4.63, 22.972], [1.281, 1.968, 24.079], [8.287, 7.212, 24.082], [1.325, 8.302, 20.243], [6.533, 4.632, 22.971], [8.141, 3.346, 20.278], [2.958, 7.101, 20.478], [8.396, 8.69, 20.388], [4.821, 4.218, 18.48], [3.278, 0.373, 19.009], [8.701, 6.275, 17.119], [8.292, 8.462, 22.499], [4.56, 3.532, 15.75], [1.283, 5.741, 22.692], [10.034, 9.877, 22.985], [1.284, 8.462, 22.499], [1.158, 3.215, 20.309], [6.257, 8.478, 13.246], [10.037, 8.509, 24.461], [3.032, 8.511, 24.455], [8.282, 1.966, 24.077], [3.03, 3.263, 24.447], [7.329, 3.573, 16.548], [6.669, 6.022, 18.088], [10.031, 3.262, 24.452], [4.782, 0.492, 22.688], [6.612, 2.426, 19.27], [6.135, 6.283, 16.265], [1.286, 2.213, 15.559], [10.149, 9.748, 20.839], [4.718, 8.296, 20.361], [0.078, 0.547, 15.228], [4.784, 5.745, 22.684], [4.229, 1.549, 20.214], [6.53, 3.262, 24.443], [3.048, 4.242, 20.727], [3.03, 9.879, 22.981], [5.798, 2.66, 17.32], [3.037, 6.068, 24.5], [8.083, 4.773, 18.947], [8.284, 0.489, 22.693], [7.317, 7.808, 18.848], [6.483, 0.854, 16.733], [8.25, 10.227, 18.967], [3.032, 0.822, 24.503], [5.025, 6.645, 19.214], [1.28, 0.49, 22.694], [4.78, 3.218, 22.488], [6.532, 9.88, 22.98], [8.692, 5.009, 14.486], [6.534, 6.068, 24.499], [1.378, 4.412, 18.761], [8.288, 3.213, 22.491], [8.285, 5.742, 22.688], [6.72, 9.674, 17.781], [4.898, 3.34, 20.342], [4.781, 1.968, 24.073], [4.785, 7.215, 24.078], [10.033, 6.067, 24.504], [10.034, 4.628, 22.976], [9.617, 1.513, 16.936], [1.284, 7.214, 24.083], [9.26, 9.817, 13.889], [6.535, 8.51, 24.452], [3.1, 9.63, 20.805], [4.783, 8.467, 22.496], [6.53, 0.822, 24.501], [3.076, 5.72, 18.828], [8.8, 6.953, 15.224], [1.738, 8.084, 16.607], [1.831, 9.451, 18.596], [6.506, 4.418, 20.968], [1.664, 1.578, 19.3], [4.835, 9.466, 18.638], [10.24, 0.488, 18.573], [4.398, 5.931, 15.114], [7.848, 3.663, 11.976], [3.848, 1.469, 17.311], [4.773, 10.395, 14.758], [0.284, 6.957, 15.472], [10.084, 5.737, 18.826], [3.142, 6.155, 16.93], [10.482, 9.643, 16.584], [3.307, 1.876, 15.362], [9.9, 7.335, 20.241], [9.234, 3.511, 15.844], [5.502, 2.525, 12.298], [9.745, 2.179, 19.77], [2.242, 10.155, 15.266], [6.939, 10.146, 14.48]]}, "structure_after_r2SCAN": {"cell_angstrom": [10.5, 10.5, 30.0], "elements": "O O O Si O O Si O O Si Si Si O O Si Si O Si O Si O Si Si Si O O Si O Si O O O Si Si O O Si O O Si O O Si O O O O O O O O O O Si O Si Si O O Si O O O O O O O O Si O O O O O O O Hf Hf Hf Hf Hf Hf O Hf O Hf O O O O Hf O Hf O O O Hf O O Hf O O O O O O Hf Hf O O O O Hf Hf O O O O O O O O O O Hf O O O O O Hf Hf Hf Hf O Hf O Hf O O O O O Hf Po Dy O O O O Po Dy O O O O Dy O O Po O Po O O O Dy", "tags": "1001000010000011101111011111001000101000010000101111001100011000011101012112222121111112122211222211221111112121212121112122212122112222121212211111111111111111111111", "positions_angstrom": [[0.984, 0.089, 12.982], [1.394, 6.51, 7.751], [8.62, 4.161, 5.493], [0.409, 6.709, 11.407], [8.257, 10.079, 9.033], [5.277, 7.773, 5.965], [3.845, 8.242, 6.533], [9.301, 0.424, 6.932], [5.405, 8.102, 10.604], [4.896, 7.31, 9.244], [1.675, 0.043, 9.119], [8.517, 4.153, 8.621], [9.757, 8.275, 7.665], [2.667, 0.768, 8.082], [8.275, 10.142, 10.634], [6.922, 2.439, 11.405], [9.764, 5.667, 11.928], [6.628, 7.547, 6.819], [4.128, 6.058, 10.003], [2.424, 0.139, 12.19], [4.056, 1.981, 10.181], [6.545, 7.86, 11.785], [4.367, 3.67, 6.536], [3.68, 9.391, 14.372], [9.803, 10.228, 11.154], [7.142, 6.305, 11.882], [8.257, 5.18, 11.518], [0.291, 8.052, 12.34], [2.022, 5.938, 6.368], [6.277, 7.185, 8.386], [7.813, 8.72, 11.192], [3.202, 4.806, 6.402], [3.911, 0.792, 7.071], [8.727, 9.536, 7.582], [6.496, 2.713, 9.858], [3.847, 7.892, 8.137], [10.26, 9.554, 12.541], [3.892, 2.138, 6.113], [4.679, 3.568, 8.125], [0.535, 7.675, 8.471], [0.061, 2.708, 6.662], [1.549, 6.881, 18.445], [7.195, 4.681, 6.164], [7.486, 8.92, 6.751], [1.434, 8.998, 8.715], [0.747, 5.16, 5.651], [6.688, 9.142, 20.763], [3.81, 9.864, 6.29], [0.036, 7.111, 9.891], [7.509, 0.903, 11.399], [3.724, 7.951, 15.046], [3.052, 1.607, 12.54], [7.202, 4.192, 7.701], [10.064, 4.243, 6.313], [9.004, 1.78, 14.507], [3.487, 5.687, 11.501], [5.148, 2.332, 9.054], [7.341, 6.294, 6.102], [0.371, 0.977, 8.918], [4.02, 2.591, 11.666], [2.19, 0.008, 10.63], [2.702, 7.331, 5.779], [9.688, 4.899, 7.764], [8.979, 2.593, 8.738], [5.714, 4.137, 5.686], [1.906, 6.147, 11.493], [3.396, 4.041, 11.596], [8.287, 5.024, 9.916], [9.943, 1.676, 7.786], [4.27, 6.12, 12.807], [5.21, 1.019, 8.067], [3.31, 9.439, 12.767], [10.243, 0.644, 24.361], [7.556, 8.81, 15.995], [10.234, 4.304, 20.669], [1.494, 3.037, 22.345], [3.246, 4.454, 22.827], [1.494, 1.792, 23.933], [8.5, 7.036, 23.936], [1.526, 8.146, 20.107], [6.746, 4.455, 22.826], [8.349, 3.204, 20.129], [3.167, 6.944, 20.327], [8.604, 8.534, 20.244], [4.933, 4.049, 18.356], [3.476, 0.218, 18.882], [8.896, 6.149, 16.964], [8.505, 8.286, 22.354], [4.677, 3.45, 15.62], [1.496, 5.565, 22.546], [10.247, 9.7, 22.839], [1.497, 8.286, 22.353], [1.351, 3.075, 20.176], [6.31, 8.496, 13.229], [10.25, 8.333, 24.316], [3.245, 8.335, 24.309], [8.495, 1.789, 23.931], [3.243, 3.087, 24.302], [7.391, 3.532, 16.432], [6.886, 5.87, 17.93], [10.244, 3.085, 24.307], [4.994, 0.316, 22.542], [6.812, 2.314, 19.094], [6.319, 6.228, 16.141], [1.369, 2.144, 15.366], [10.363, 9.598, 20.674], [4.929, 8.13, 20.22], [0.159, 0.485, 15.183], [4.997, 5.569, 22.538], [4.506, 1.369, 20.039], [6.743, 3.086, 24.297], [3.247, 4.08, 20.602], [3.243, 9.703, 22.835], [5.897, 2.526, 17.201], [3.25, 5.892, 24.355], [8.31, 4.614, 18.784], [8.497, 0.313, 22.547], [7.533, 7.658, 18.699], [6.633, 0.718, 16.617], [8.462, 10.075, 18.834], [3.245, 0.646, 24.358], [5.246, 6.481, 19.072], [1.493, 0.314, 22.548], [4.992, 3.042, 22.343], [6.745, 9.704, 22.835], [8.776, 4.935, 14.363], [6.747, 5.892, 24.354], [1.581, 4.263, 18.62], [8.501, 3.037, 22.345], [8.498, 5.566, 22.543], [6.924, 9.53, 17.672], [5.095, 3.181, 20.22], [4.994, 1.792, 23.927], [4.998, 7.039, 23.933], [10.246, 5.89, 24.359], [10.247, 4.452, 22.831], [9.824, 1.468, 16.887], [1.497, 7.037, 23.937], [9.334, 9.726, 13.85], [6.748, 8.334, 24.307], [3.308, 9.469, 20.656], [4.996, 8.291, 22.351], [6.743, 0.646, 24.355], [3.276, 5.571, 18.686], [8.979, 6.873, 15.108], [1.904, 7.986, 16.494], [1.984, 9.335, 18.466], [6.713, 4.262, 20.815], [1.868, 1.424, 19.189], [5.024, 9.304, 18.492], [10.455, 0.351, 18.487], [4.567, 5.861, 15.022], [7.865, 3.632, 11.964], [3.984, 1.351, 17.187], [4.88, 10.455, 14.609], [0.446, 6.869, 15.342], [10.293, 5.6, 18.674], [3.307, 6.044, 16.794], [10.643, 9.544, 16.489], [3.406, 1.798, 15.255], [10.103, 7.18, 20.101], [9.252, 3.41, 15.685], [5.535, 2.461, 12.288], [9.957, 2.013, 19.72], [2.398, 10.106, 15.189], [7.076, 10.18, 14.441]]}, "notes_on_the_results": {"known_limit": "Where our DFT code holds a lanthanide's 4f shell in the core, it uses pslibrary's PAW files with an added f projector. That projector was set by agreement with VASP, so a repeat in VASP isn't wholly independent. "}, "run_times": ["melt and quench of 2 cells with the learned potential PET-MAD, 64 runs (166 atoms): 2,064 to 7,037 s each on 4 vCPUs (AMD EPYC, Intel Xeon).", "r²SCAN relaxation in our DFT code, 128 runs (166 atoms): 518 to 2,985 s each on 16 vCPUs (AMD EPYC, Intel Xeon).", "HSE06 single point in our DFT code, 4 runs (166 atoms): 875 to 1,582 s each on 16 vCPUs (AMD EPYC, Intel Xeon)."]}